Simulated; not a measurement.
{"formula": "NdNiB5O10", "space_group": "P2_1/c", "property": "band gap", "method": {"name": "HSE06, without phonons or spin–orbit coupling", "program": "our DFT code", "known_error": "In our tests on 44 magnetic insulators of 3d metals, HSE06 missed the measured gap, mostly an edge of absorption, by 0.7 eV on average, and was usually too wide."}, "notes": ["The least direct gap is taken within one spin.", "HSE06's band edges were sought on its k-mesh, at points where the ground state's bands lie at or near their edges, and where its own levels pointed to a narrower gap. So a place that symmetry doesn't fix is usually taken from those bands, and is only rough.", "Real 4f levels can lie within the gap, and absorb light below it.", "Excitations within a partly filled d shell can absorb light far below this gap.", "Coordinates of k are in the reciprocal axes of the conventional cell.", "The remaining notes are on the crystal's structure and ground state.", "Nd is calculated as trivalent, with its 4f electrons held in the core, so their moment and levels are left out. Its PAW file is pslibrary's, regenerated with an added f projector that was set by agreement with VASP.", "r²SCAN+U can choose the wrong magnetic order, or give one to a crystal that really has none."], "caution": "The crystal's structure or ground state is in some doubt; see the notes after the results.", "values": {"band_gap_eV": 5.19, "gap_type": "between opposite spins", "valence_top_at": "near k = (0.16, 0.32, −0.2)", "conduction_bottom_at": "near k = (0.13, 0, 0.33)", "least_direct_gap_eV": 5.33, "least_direct_gap_at": "Γ", "sizes_of_the_largest_moments_within_atomic_spheres_μB": {"Ni": 1.74}}, "structure": {"cell": {"a": 8.628, "b": 7.585, "c": 12.453, "beta": 130.37}, "sites": [["Nd", "4e", 0.0552, 0.181, 0.2352], ["Ni", "4e", 0.4748, 0.5882, 0.8723], ["B", "4e", 0.0907, 0.6752, 0.6078], ["B", "4e", 0.157, 0.5982, 1.0001], ["B", "4e", 0.2753, 0.0344, 0.0548], ["B", "4e", 0.348, 0.5785, 0.2603], ["B", "4e", 0.4819, 0.1871, 0.913], ["O", "4e", 0.0291, 0.7241, 0.987], ["O", "4e", 0.0912, 0.1074, 0.9183], ["O", "4e", 0.1195, 0.5493, 0.8822], ["O", "4e", 0.2014, 0.7108, 0.2335], ["O", "4e", 0.2333, 0.5264, 0.6481], ["O", "4e", 0.3183, 0.5364, 0.1306], ["O", "4e", 0.3202, 0.0879, 0.8055], ["O", "4e", 0.3252, 0.624, 0.5098], ["O", "4e", 0.4286, 0.1515, 0.4308], ["O", "4e", 0.4494, 0.1534, 0.1339]], "relaxed_in": "r²SCAN+U (U = 2.4 eV on Ni)", "starting_structure": "a measured one from the Crystallography Open Database"}, "ground_state": {"method": "r²SCAN+U", "program": "our DFT code", "energy_above_hull_meV_per_atom": 0, "band_gap_eV": 3.91, "magnetic_order_without_4f_moments": "ferromagnetic", "kind_of_order_is_decided_in_this_method": false}, "notes_on_the_results": {"notes": ["The valence top is in the majority spin, and the conduction bottom in the other.", "The remaining notes are on the crystal's structure and ground state.", "The magnetic order is undecided, since the lowest states are too close to rank with confidence."]}, "run_times": {"this_property": ["Our DFT code, HSE06 single point with band energies (68 atoms, 12 k-points, bands at 9 k-points, spin-polarised): 24 min on 32 vCPUs (Intel Xeon)."]}}